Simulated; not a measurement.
{"formula": "Zr4Co2N", "space_group": "Fd-3m", "property": "phonon-limited electrical resistivity", "method": {"name": "An attempt at harmonic phonons and their coupling to the electrons by linear response in r²SCAN, without spin–orbit coupling", "program": "dft", "known_error": "In our tests, several metals that have been made had an imaginary phonon in PBEsol, and of the 48 that didn't, three had one in r²SCAN."}, "notes": ["The run wasn't on the structure given, but on the one to which it relaxes again in r²SCAN without moments.", "The remaining notes are on the crystal's structure and ground state.", "r²SCAN can give a metal moments that are too large, or that the real one lacks, and can choose the wrong order."], "structure": {"origin_choice": 2, "cell": {"a": 12.167}, "sites": [["Zr", "16c", 0, 0, 0], ["Zr", "48f", 0.4396, 0.125, 0.125], ["Co", "32e", 0.2096, 0.2096, 0.2096], ["N", "16d", 0.5, 0.5, 0.5]], "relaxed_in": "r²SCAN", "starting_structure": "a calculated one from the Materials Project"}, "values": {"resistivity_300K_microohm_cm": null}, "ground_state": {"method": "r²SCAN", "program": "dft", "energy_above_hull_meV_per_atom": 55, "magnetic_order": "antiferromagnetic"}, "notes_on_the_results": {"notes": ["No value is given. The ground state has moments, which a run in PBEsol didn't keep, and this calculation is of the crystal without them.", "In r²SCAN it has an imaginary harmonic phonon, of 7.4i meV at q = (1, 0, 0) in the reciprocal axes of the cell that is given. The crystal may distort, or be held by its atoms' own motion, or the functional may be wrong. Over the two modes of that frequency, Co has 77% of the atoms' mean square displacement and Zr 22%. Of the mean square motion between Co and its nearest neighbours (Zr), 24% is along the bonds and the rest across them."]}, "run_times": {"this_property": ["r²SCAN single point, 2 runs (28 atoms): 20 s (3×3×3 k-mesh) and 35 s (6×6×6 k-mesh) on 4 vCPUs (Intel Xeon).", "r²SCAN relaxation (28 atoms, 5×5×5 k-mesh, 6 steps): 75 s on 4 vCPUs (Intel Xeon Platinum 8488C).", "r²SCAN DFPT electron–phonon coupling with its ground state, Boltzmann resistivity and Eliashberg equations, stopped early after an imaginary phonon (28 atoms, 108 k-points, 4-point q-mesh): 4.4 min on 60 vCPUs (Intel Xeon).", "Together these used 4.5 vCPU-hours."]}}